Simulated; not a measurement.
{"formula": "SbOCl", "space_group": "C2/m", "property": "spin–orbit splittings at the band edges", "method": {"name": "r²SCAN with spin–orbit coupling", "program": "dft", "known_error": "In our tests on 11 semiconductors with no atom heavier than tellurium, r²SCAN's split-off energies were typically 5% under the measured ones (in Carrier and Wei, arXiv:cond-mat/0403409), while its gaps are usually too narrow, and its spin splittings have had only one test against measurement (Sakano et al., arXiv:1205.3005)."}, "notes": ["The bands, and so the gap, were made self-consistent with spin–orbit coupling, with no atom moved.", "The crystal has an inversion, which with time reversal keeps every level twofold, so no band's spins are split.", "Coordinates of k are in the reciprocal axes of the conventional cell.", "The remaining notes are on the crystal's structure and ground state.", "The gap in r²SCAN+rVV10 is typically 20 to 30% too narrow, by our tests."], "structure": {"cell": {"a": 10.525, "b": 4.112, "c": 7.404, "beta": 115.35}, "sites": [["Sb", "4i", 0.2122, 0, 0.3046], ["O", "4i", 0.2876, 0, 0.6029], ["Cl", "4i", 0.0367, 0, 0.7743]], "relaxed_in": "r²SCAN+rVV10", "starting_structure": "a calculated one from the Alexandria database"}, "values": {"r²SCAN_gap_without_the_coupling_eV": 3.33, "r²SCAN_gap_with_the_coupling_eV": 3.29, "valence_top_at": "near k = (1, 0, −0.42)", "conduction_bottom_at": "near k = (0.03, 0.57, −0.08)", "valence_spin_splitting_meV": 0, "valence_spin_splitting_coefficient_α_eV_Å": 0, "conduction_spin_splitting_meV": 0, "conduction_spin_splitting_coefficient_α_eV_Å": 0}, "ground_state": {"method": "r²SCAN+rVV10", "program": "dft", "energy_above_hull_meV_per_atom": 53, "magnetic_order": "none"}, "notes_on_the_results": {"notes": ["Without the coupling, neither edge is a threefold level that lies clear of the other bands, so no split-off energy is given.", "The remaining notes are on the crystal's structure and ground state.", "The crystal lies 53 meV per atom above another structure of this formula, one from the Materials Project in space group P2_1/c, whose strongest bonds, judged by their lengths, form a three-dimensional network."]}, "run_times": {"this_property": ["r²SCAN single point, 2 runs (6 atoms): 6 s (72 k-points) and 20 s (288 k-points) on 4 vCPUs (Intel Xeon).", "r²SCAN single point with band energies, 3 runs (6 atoms, 72 k-points): from 10 s (bands at 18 k-points) to 16 s (bands at 133 k-points) on 4 vCPUs (Intel Xeon), summing to 37 s.", "r²SCAN+SOC single point with band energies (6 atoms, 72 k-points, with a search for the band edges over many further k-points): 7 s on 16 vCPUs (Intel Xeon).", "Together these used 6.1 vCPU-minutes."]}}